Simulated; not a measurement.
{"formula": "HfTaNi4", "space_group": "Imma", "property": "plasma frequency and Fermi velocity", "method": {"name": "r²SCAN", "program": "The DFT code and BoltzTraP2 26.3.1", "known_error": "In our tests on 28 metals, its plasma frequencies missed the measured ones by 13% in the median and were mostly too high, most of all in the magnets Fe and FeSn, at 1.7 and 2.6 times the measured."}, "notes": ["BoltzTraP2 interpolated the bands from 4508 irreducible k-points. The sums over the Fermi surface are at 300 K, without spin–orbit coupling. The plasma frequency is Drude's, unscreened. All electrons are taken to have one mean free path λ, which isn't calculated. Correlations that make electrons heavier are left out."], "structure": {"cell": {"a": 4.489, "b": 7.938, "c": 9.02}, "sites": [["Hf", "4e", 0, 0.25, 0.1246], ["Ta", "4e", 0, 0.25, 0.6242], ["Ni", "8h", 0, 0.0817, 0.3818], ["Ni", "8h", 0, 0.0864, 0.8658]], "relaxed_in": "r²SCAN", "starting_structure": "a calculated one from the Alexandria database"}, "values": {"plasma_frequency_eV": 3.93, "rms_fermi_velocity_1e5_m_per_s": 4.56, "resistivity_times_mean_free_path_1e-16_ohm_m2": 15.7, "lowest_plasma_frequency_eV": 2.92, "highest_plasma_frequency_eV": 4.47, "resistivity_times_mean_free_path_along_best_axis_1e-16_ohm_m2": 12.0, "resistivity_times_mean_free_path_along_worst_axis_1e-16_ohm_m2": 29.6}, "ground_state": {"method": "r²SCAN", "program": "dft", "energy_above_hull_meV_per_atom": 65, "magnetic_order": "none"}, "notes_on_the_results": {"notes": ["The plasma frequency is 4.47 eV along a, 4.21 along c and 2.92 along b, with a root mean square of 3.93. On their own k-mesh, these sums have 0.38 states per eV and atom at the Fermi level.", "The resistivity times λ is 12.0 × 10⁻¹⁶ Ω m² along a, 13.5 along c and 29.6 along b, with a harmonic mean of 15.7."]}, "run_times": {"this_property": ["r²SCAN single point with band energies, 15 runs (12 atoms, 288 k-points): from 12 s (bands at 98 k-points) to 91 s (bands at 809 k-points) on 16 vCPUs, summing to 8.6 min.", "BoltzTraP2, band interpolation and Boltzmann transport, 4 runs (12 atoms, 8 bands): from 4 s (98 irreducible k-points) to 13 s (1,619 irreducible k-points) on 4 vCPUs (AMD EPYC), summing to 26 s.", "BoltzTraP2, band interpolation and Boltzmann transport (12 atoms, 8 bands, 4,508 irreducible k-points): 88 s on 32 vCPUs (AMD EPYC).", "Together these used 3.1 vCPU-hours."]}}